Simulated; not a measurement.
{"formula": "Ti3VRu2", "space_group": "P4/mmm", "property": "relaxed structure and formation energy", "method": {"name": "r²SCAN", "program": "dft", "known_error": "On magnetic metals in our tests, it missed measured formation enthalpies by 0.08 eV per atom and volumes by 2% on average. Its competing phases and elements may have used any of our builds. Put on one zero, their energies agreed within 0.13 meV per atom in nine of ten, but about one magnetic run in fifty ended in another state."}, "notes": ["A learned potential took the relaxation's first steps, and DFT finished it. No distortion of lower symmetry was looked for, except any that an order of spins or orbitals brings, so the crystal may be unstable against one.", "The hull is built from a list of measured and predicted phases of these elements, in the same method. Most of those were relaxed by a learned potential and then loosely by DFT, which in a few left the potential's cell as it was.", "In our tests the cohesive energies of 22 transition metals missed by 0.4 eV per atom on average, and a compound carries its elements' errors in proportion.", "The states at the Fermi level are averaged over about 0.1 eV.", "A label such as Ti1 counts that element's sites, in the structure's order.", "The formation energy is relative to ω-Ti (lower in r²SCAN than its usual form), bcc V and hcp Ru.", "Our list of phases has no other structure of this formula, so none was compared.", "r²SCAN can give a metal moments that are too large, or that the real one lacks, and can choose the wrong order."], "structure": {"cell": {"a": 3.088, "c": 9.367}, "sites": [["Ti", "1a", 0, 0, 0], ["Ti", "2g", 0, 0, 0.3245], ["V", "1d", 0.5, 0.5, 0.5], ["Ru", "2h", 0.5, 0.5, 0.1641]], "relaxed_in": "r²SCAN", "before_relaxation": {"source": "a calculated one from the Alexandria database", "space_group": "P4/mmm", "cell": {"a": 3.071, "c": 9.418}, "sites": [["Ti", "1a", 0, 0, 0], ["Ti", "2g", 0, 0, 0.3277], ["V", "1d", 0.5, 0.5, 0.5], ["Ru", "2h", 0.5, 0.5, 0.164]]}}, "values": {"formation_energy_eV_per_atom": -0.588, "energy_above_hull_meV_per_atom": 0, "cohesive_energy_eV_per_atom": 5.81, "band_gap_eV": 0.0, "states_at_fermi_level_per_eV_per_atom": 0.57, "unenhanced_sommerfeld_coefficient_mJ_per_K2_per_mol_of_atoms": 1.35, "density_g_per_cm3": 7.38, "volume_Å3_per_atom": 14.88, "magnetic_order": "antiferromagnetic", "kind_of_order_is_decided_in_this_method": true, "net_moment_μB_per_formula_unit": 0.0, "dimensions_of_bonding": 3, "is_polar": false, "nearest_neighbours_Å": {"Ti–Ru": 2.65, "Ti–V": 2.73}, "neighbours": {"Ti1": "8 Ru at 2.67 Å and 6 Ti (2 at 3.04 and 4 at 3.09 Å)", "Ti2": "4 Ru at 2.65 Å, 4 V at 2.73 Å and 6 Ti (1 at 3.04, 4 at 3.09 and 1 at 3.29 Å)", "V": "8 Ti at 2.73 Å, 4 V at 3.09 Å and 2 Ru at 3.15 Å", "Ru": "8 Ti (4 at 2.65 and 4 at 2.67 Å), 5 Ru (1 at 3.07 and 4 at 3.09 Å) and 1 V at 3.15 Å"}, "lowest_mixture_of_other_formulas": [{"formula": "Ti3Ru2", "space_group": "I4/mmm", "share_of_atoms": 0.417, "formation_energy_eV_per_atom": -0.688, "structure_is_from": "our own calculations"}, {"formula": "Ti2V2Ru", "space_group": "I4/mmm", "share_of_atoms": 0.417, "formation_energy_eV_per_atom": -0.356, "structure_is_from": "Alexandria"}, {"formula": "TiRu", "space_group": "Pm-3m", "share_of_atoms": 0.167, "formation_energy_eV_per_atom": -0.839, "structure_is_from": "the Materials Project"}], "energy_above_that_mixture_meV_per_atom": -14}, "run_times": {"relaxation_and_ground_state": ["The learned potential PET-OMat, first guess at the structure, which DFT may not use (6 atoms): 8 s on 4 vCPUs (AMD EPYC).", "r²SCAN single point, 12 runs: from 5 s (6 atoms, 486 k-points, light settings) to 22 s (12 atoms, 324 k-points, spin-polarised, light settings) on 4 vCPUs (AMD EPYC), summing to 2.9 min.", "r²SCAN single point, 4 runs (spin-polarised): from 12 s (12 atoms, 400 k-points, light settings) to 22 s (24 atoms, 192 k-points, light settings) on 16 vCPUs (AMD EPYC), summing to 58 s.", "r²SCAN relaxation, 4 runs (spin-polarised): from 16 s (12 atoms, 216 k-points, 6 steps) to 24 s (12 atoms, 216 k-points, 5 steps) on 16 vCPUs (AMD EPYC), summing to 80 s.", "r²SCAN single point with band energies (12 atoms, 486 k-points, bands at 126 k-points, spin-polarised): 25 s on 16 vCPUs (AMD EPYC).", "Together these used 56 vCPU-minutes."]}}